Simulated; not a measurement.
{"formula": "NaBaScCl6", "space_group": "P-31c", "property": "relaxed structure and formation energy", "method": {"name": "r²SCAN+rVV10", "program": "dft"}, "notes": ["A learned potential took the relaxation's first steps, and DFT finished it. No distortion of lower symmetry was looked for, except any that an order of spins or orbitals brings, so the crystal may be unstable against one.", "The hull is built from a list of measured and predicted phases of these elements, in the same method. Most of those were relaxed by a learned potential and then loosely by DFT, which in a few left the potential's cell as it was.", "In our tests the cohesive energies of 22 transition metals missed by 0.4 eV per atom on average, and a compound carries its elements' errors in proportion.", "The formation energy is relative to bcc Na, bcc Ba, hcp Sc (ferromagnetic in r²SCAN+rVV10, unlike the real metal; the moments lower that metal by about 40 meV per Sc atom) and Cl₂ molecules.", "Our list of phases has no other structure of this formula, so none was compared.", "The gap of a halide in r²SCAN+rVV10 is typically 25 to 35% too narrow, by our tests."], "values": {"formation_energy_eV_per_atom": -2.567, "energy_above_hull_meV_per_atom": 38, "cohesive_energy_eV_per_atom": 4.28, "band_gap_eV": 4.56, "gap_is_direct": false, "least_direct_gap_eV": 4.58, "density_g_per_cm3": 2.67, "volume_Å3_per_atom": 28.84, "magnetic_order": "none", "dimensions_of_bonding": 3, "is_polar": false, "nearest_neighbours_Å": {"Sc–Cl": 2.49, "Na–Cl": 2.74, "Ba–Cl": 3.07}, "neighbours": {"Na": "6 Cl at 2.74 Å [NaCl₆ octahedron, angles 77 to 95°]", "Ba": "6 Cl at 3.07 Å [BaCl₆ octahedron]", "Sc": "6 Cl at 2.49 Å [ScCl₆ octahedron, angles 87 to 94°]", "Cl": "1 Sc at 2.49 Å, 1 Na at 2.74 Å and 1 Ba at 3.07 Å"}, "shortest_distances_of_other_pairs_Å": {"Na–Sc": 3.95}, "lowest_mixture_of_other_formulas": [{"formula": "Na3ScCl6", "space_group": "P2_1/c", "share_of_atoms": 0.37, "formation_energy_eV_per_atom": -2.299, "structure_is_from": "the Materials Project"}, {"formula": "BaCl2", "space_group": "Pnma", "share_of_atoms": 0.333, "formation_energy_eV_per_atom": -3.03, "structure_is_from": "the Materials Project"}, {"formula": "ScCl3", "space_group": "R-3", "share_of_atoms": 0.296, "formation_energy_eV_per_atom": -2.51, "structure_is_from": "the Materials Project"}], "energy_above_that_mixture_meV_per_atom": 38}, "structure": {"cell": {"a": 6.846, "c": 12.788}, "sites": [["Na", "2c", "1/3", "2/3", 0.25], ["Ba", "2b", 0, 0, 0], ["Sc", "2d", "2/3", "1/3", 0.25], ["Cl", "12i", 0.0271, 0.3805, 0.6368]], "relaxed_in": "r²SCAN+rVV10", "before_relaxation": {"source": "a calculated one from the Alexandria database", "space_group": "P-31c", "cell": {"a": 6.991, "c": 12.994}, "sites": [["Na", "2c", "1/3", "2/3", 0.25], ["Ba", "2b", 0, 0, 0], ["Sc", "2d", "2/3", "1/3", 0.25], ["Cl", "12i", 0.0329, 0.3795, 0.6386]]}}, "notes_on_the_results": {"notes": ["Through its 6 Cl, Na shares edges with 3 Sc, and corners with 6 Ba. Through its 6 Cl, Ba shares corners with 6 Na and 6 Sc. Through its 6 Cl, Sc shares edges with 3 Na, and corners with 6 Ba.", "No moments survive from a start with parallel spins.", "The band gap is indirect, from a point near k = (0.28, 0.06, 0) to M. At their nearest, the two edges' k-points lie 0.21 Å⁻¹ apart. The least direct gap lies at a point near k = (0.23, 0.22, 0.07). Here k is in the reciprocal axes of the conventional cell."], "on_the_method": {"known_error": "On compounds with a large volume per atom in our tests, it missed measured formation enthalpies by 0.06 eV per atom and volumes by 1.7% on average. Its competing phases and elements may have used any of our builds. Put on one zero, their energies agreed within 0.13 meV per atom in nine of ten, but about one magnetic run in fifty ended in another state."}}, "run_times": {"relaxation_and_ground_state": ["The learned potential PET-MAD, first guess at the structure, which DFT may not use (18 atoms): 17 s on 4 vCPUs (Intel Xeon).", "r²SCAN+rVV10 single point, 2 runs (18 atoms): 9 s (32 k-points, spin-polarised) and 13 s (75 k-points) on 4 vCPUs.", "r²SCAN+rVV10 relaxation (18 atoms, 32 k-points, 5 steps): 18 s on 16 vCPUs (Intel Xeon).", "r²SCAN+rVV10 single point with band energies, 3 runs (18 atoms, 32 k-points): from 9 s (bands at 26 k-points) to 30 s (bands at 43 k-points) on 16 vCPUs (Intel Xeon), summing to 50 s.", "Together these used 21 vCPU-minutes."]}}